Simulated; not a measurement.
{"formula": "TbGa2", "space_group": "P6/mmm", "property": "Bader charges", "method": {"name": "r²SCAN, with Bader's analysis of the density", "program": "our DFT code", "known_error": "In our tests on ten compounds of lanthanides with 4f in the core, our DFT code's charge on the lanthanide was 0.03 to 0.08 e higher than VASP's, and no other element's differed by more."}, "notes": ["A Bader charge is not an oxidation state: in a salt it's usually smaller, and in an alloy it also counts how the atoms share the space.", "Our own script averages the atoms' charges, and gives any maximum of the density on a bond between two like atoms of a non-metal or metalloid to those atoms.", "Electrons between the atoms, as in an electride, count as an atom's unless the density has a maximum there.", "The remaining notes are on the crystal's structure and ground state.", "Tb is calculated as trivalent, with its 4f electrons held in the core, so their moment and levels are left out. Its PAW file is pslibrary's, regenerated with an added f projector that was set by agreement with VASP."], "values": {"mean_charges_e": {"Tb": 1.53, "Ga": -0.76}, "mean_basin_volumes_Å3": {"Tb": 18.6, "Ga": 21.9}}, "structure": {"cell": {"a": 4.178, "c": 4.134}, "sites": [["Tb", "1a", 0, 0, 0], ["Ga", "2d", "1/3", "2/3", 0.5]], "relaxed_in": "r²SCAN", "starting_structure": "a measured one from the Crystallography Open Database"}, "ground_state": {"method": "r²SCAN", "program": "our DFT code", "energy_above_hull_meV_per_atom": 0, "magnetic_order_without_4f_moments": "none"}, "run_times": {"this_property": ["Our DFT code, r²SCAN single point with Bader charges (3 atoms, 16×16×16 k-mesh): 11 s on 4 vCPUs (AMD EPYC)."]}}